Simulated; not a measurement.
{"property": "core-level binding energies and their shifts (XPS)", "surface": "bare monoclinic HfO₂(001)", "species": "O3 (ozone), adsorbed whole. 1 of its O is bonded to 2 Hf of the surface; 1 of its O is bonded to 1 O of the surface. Within the slab 1 Hf–O bond opened.", "structure_from": "r²SCAN+rVV10 in our DFT code relaxed it, after a search with a learned potential. It's the lowest structure found in which the adsorbate stays whole, but the search also met a lower product of a reaction. In that functional it lies at -1.88 eV from the clean slab and the free adsorbate.", "series": ["Core levels after adsorption of oxidants on bare monoclinic HfO₂(001), changing the oxidant", "Core levels after adsorption of O3 on bare HfO₂, changing its form and face", "Core levels after adsorption of O3 on monoclinic HfO₂(001), changing how the surface is ended"], "slab": "The slab was cut from the bulk crystal, with 4 trilayers, of which the lowest is held. Its back is bare and relaxed. Here its cell has 67 O and 32 Hf in all, on 1.06 nm², which makes 0.95 of the added species per nm². The clean face is metastable, as a rearranged form of a slab of 96 atoms lies about 0.4 eV lower in r²SCAN+rVV10.", "definition": "A binding energy is the energy that takes one electron out of that atom's core shell, with the other electrons relaxed and the nuclei held, as in the main line of an X-ray photoelectron spectrum (XPS). It counts from the clean face's vacuum level, with the substrate's own lines held where they are on the clean face, as spectra are aligned in practice. A measured spectrum counts from the sample's Fermi level, and so lies several eV lower, so it's the distances between the lines here, the substrate's included, that compare with one. A shift is this line less the other, so that a positive one is a higher binding energy. Its initial-state part is the change in the depth of the shell's Kohn–Sham level without a hole, and its final-state part is the rest, which is negative where the hole is better screened. Satellites, multiplets and vibrations are left out.", "method": "Plane-wave PAW DFT in VASP 6.6.1, in r²SCAN, HSE06 and PBEsol, all on that one structure, with a cutoff of 450 eV, real-space projectors, Gaussian smearing of 0.05 eV, the Γ point, and the Coulomb kernel cut off across the vacuum. The PAW files are O and Hf_sv_GW. Each energy is the difference of two self-consistent total energies, with and without the hole (ΔSCF). The hole is spherical and has no spin, and the rest of the core is frozen. The runs have no spin. The electron leaves the slab. Our own classical correction turns the thin slab, with a hole in every cell, into a thick solid with one hole. It treats the hole as a charge in a layered dielectric (after Komsa and Pasquarello, Phys. Rev. Lett. 110, 095505, 2013), whose permittivity is the slab's own answer to a field in r²SCAN. With a hole the bands' fillings are held, with few or no empty bands, so VASP's warnings of too few bands and of their order are expected. The energy is minimised until a step gains under 3 meV, or for at most 16 steps (twice, if those still gain over 30), in PBEsol from the ground state's orbitals, and then in each other functional from the last one's. That aims at the state which grows out of the ground state, though where the hole pulls an empty level down, electrons can drift into it. Charges are Bader's, from critic2, and count the hole's own. They're only a rough guide to a shift, since a hole makes its atom's basin swell, and the border between two atoms of one element moves easily. So a species' gain of Bader electrons overstates what the hole draws from the slab, most of all where its atom is bonded to the surface. A bond here is a distance within about 0.4 Å of the sum of two covalent radii.", "scale": "The calculation gives only differences, so each functional is made to match one measured line of each element, which no shift depends on: O 1s at 539.9 eV in H2O gas (as given by Ozaki et al., 2016); Hf 4f7/2 at 14.2 eV from the Fermi level in hafnium (as given by the X-Ray Data Booklet), with HSE06 made to match r²SCAN on HfCl4 gas instead. ", "known_errors": "Our lab check was on OH, water and small molecules on oxides, half of them on TiO₂. r²SCAN missed 14 measured shifts between two lines of one element in one sample by 0.30 eV on average, or 11% of their mean size (HSE06 by 0.31 eV and PBEsol by 0.29 eV), and by 1.1 at most, and had the right sign in 14 of the 14 of 0.2 eV or more. It missed 4 distances between lines of unlike elements by 0.34 eV on average, or 0.16% (HSE06 by 0.26 eV and PBEsol by 0.53 eV), and by 0.5 at most. That met our own marks. It had no case like this one, with such a species on this sort of substrate, so these values' errors may be larger. A transition metal's own line in a compound is less sure: r²SCAN missed 6 measured shifts of Ti, Cr, Fe and Co between gases by 0.45 eV on average, or 18% (HSE06 by 0.30 eV). The scale of Hf is set in a metallic crystal, and carries over to other materials less well. On such scales r²SCAN's binding energies of gases were off from measurements by -0.1 to +0.1 eV for Sn, -1.2 to -0.3 eV for Ti, -1.1 to -0.3 eV for Cr, +0.3 to +0.4 eV for Fe and +0.2 to +0.9 eV for Co (at most 0.3%), and no other element was tested. A distance between such a line and another element's has that error too, and shifts between like compounds should be surer. On the molecules by which we chose the PAW files, r²SCAN's shifts differed on average from those of all-electron PySCF, whose whole core relaxes, by 0.03 eV for O (2%; 8 molecules; 0.05 eV in the final-state part alone) and 0.04 eV for Hf (2%; 3 molecules; 0.25 eV in the final-state part alone). In tests on a few insulators and semiconductors, a line moved by 0.03 eV on average and 0.16 at most with the holes twice as far apart, at the same coverage (21 holes, in PBEsol); by 0.03 eV on average and 0.10 at most with a thicker slab (9 holes, in PBEsol); by 0.01 eV on average and 0.08 at most with a finer k-mesh (15 holes, in PBEsol); by 0.03 eV on average and 0.13 at most with a cutoff of 600 eV and exact projectors (9 holes, in r²SCAN). Between our thin slabs of one compound, the distance of the substrate's own lines from each other varies by up to about 0.4 eV (0.7 in SrTiO₃). No shift of a surface species from a free molecule was checked against measurements, and such a one also has the error of the face's vacuum level. The lines are for this coverage, and include the field of the species in the other cells. In three PBEsol tests outside metals, a quarter of the coverage moved a line by 0.14 to 0.37 eV, or 14 to 27% of the species' change to the vacuum level. A line also depends on its structure: bonds 0.02 Å shorter moved one molecule's Hf 4f by 0.22 eV.", "substrate": {"about": "Its own lines are of a hole on one atom near the clean slab's middle, which is only 5 Å under its outermost atoms, moved by their initial-state shifts to the mean of that element's atoms there.", "binding_energy_eV": {"Hf 4f7/2": {"r²SCAN": 22.11, "HSE06": 22.1, "PBEsol": 21.76}, "O 1s": {"r²SCAN": 536.05, "HSE06": 536.04, "PBEsol": 536.18}}, "standard_deviation_of_those_atoms'_levels_in_r²SCAN_eV": {"Hf": 0.02, "O": 0.19}, "electronic_permittivity_in_the_slab's_middle_in_r²SCAN": 4.2, "change_of_the_vacuum_level_from_the_clean_face's_in_r²SCAN_eV": 0.33}, "lines": [{"line": "O 1s", "atom": "O1", "which_is": "O in O3, bonded to O, and to 2 Hf of the surface", "atoms_like_it_with_itself": 1, "bond_lengths_ang": {"O": [1.51], "surface Hf": [2.09, 2.17]}, "height_over_the_clean_face's_outermost_heavy_atom_ang": 0.1, "doubt": "Its energy was slow to settle, probably as electrons drifted into a level that the hole pulls down. So every functional's value may include some or all of that transfer, and a measured line may be split, or lie higher. ", "binding_energy_eV": {"r²SCAN": 537.47, "HSE06": 537.63, "PBEsol": 537.48}, "shifts": [{"from": "the substrate's own line", "eV": {"r²SCAN": 1.43, "HSE06": 1.58, "PBEsol": 1.3}, "initial-state_part_in_r²SCAN_eV": 1.48, "final-state_part_in_r²SCAN_eV": -0.05}, {"from": "free O3's O bonded to O", "eV": {"r²SCAN": -4.28, "HSE06": -4.13, "PBEsol": -4.29}, "initial-state_part_in_r²SCAN_eV": -1.26, "final-state_part_in_r²SCAN_eV": -3.02}], "in_r²SCAN": {"bader_charge_without_and_with_the_hole_e": [-0.77, -0.49], "species'_gain_of_bader_electrons_with_the_hole": 0.45, "correction_for_the_hole's_images_already_included_eV": 3.01}}, {"line": "O 1s", "atom": "O2", "which_is": "O in O3, bonded to O, and to O of the surface", "atoms_like_it_with_itself": 1, "bond_lengths_ang": {"O": [1.32], "surface O": [1.47]}, "height_over_the_clean_face's_outermost_heavy_atom_ang": 1.1, "doubt": "Its energy was slow to settle, probably as electrons drifted into a level that the hole pulls down. So every functional's value may include some or all of that transfer, and a measured line may be split, or lie higher. ", "binding_energy_eV": {"r²SCAN": 540.76, "HSE06": 540.83, "PBEsol": 540.82}, "shifts": [{"from": "the substrate's own line", "eV": {"r²SCAN": 4.71, "HSE06": 4.78, "PBEsol": 4.64}, "initial-state_part_in_r²SCAN_eV": 4.16, "final-state_part_in_r²SCAN_eV": 0.55}, {"from": "free O3's O bonded to O", "eV": {"r²SCAN": -0.99, "HSE06": -0.93, "PBEsol": -0.95}, "initial-state_part_in_r²SCAN_eV": 1.42, "final-state_part_in_r²SCAN_eV": -2.41}], "in_r²SCAN": {"bader_charge_without_and_with_the_hole_e": [-0.01, 0.04], "species'_gain_of_bader_electrons_with_the_hole": 0.59, "correction_for_the_hole's_images_already_included_eV": 3.04}}, {"line": "O 1s", "atom": "O3", "which_is": "O in O3, bonded to 2 O", "atoms_like_it_with_itself": 1, "bond_lengths_ang": {"O": [1.32, 1.51]}, "height_over_the_clean_face's_outermost_heavy_atom_ang": 1.4, "doubt": "Its energy was slow to settle, probably as electrons drifted into a level that the hole pulls down. So every functional's value may include some or all of that transfer, and a measured line may be split, or lie higher. ", "binding_energy_eV": {"r²SCAN": 540.56, "HSE06": 540.81, "PBEsol": 540.54}, "shifts": [{"from": "the substrate's own line", "eV": {"r²SCAN": 4.51, "HSE06": 4.77, "PBEsol": 4.36}, "initial-state_part_in_r²SCAN_eV": 4.16, "final-state_part_in_r²SCAN_eV": 0.35}, {"from": "free O3's O bonded to 2 O", "eV": {"r²SCAN": -6.74, "HSE06": -6.71, "PBEsol": -6.71}, "initial-state_part_in_r²SCAN_eV": -3.59, "final-state_part_in_r²SCAN_eV": -3.15}], "in_r²SCAN": {"bader_charge_without_and_with_the_hole_e": [0.02, 0.06], "species'_gain_of_bader_electrons_with_the_hole": 0.54, "correction_for_the_hole's_images_already_included_eV": 3.01}}, {"line": "Hf 4f7/2", "atom": "Hf4", "which_is": "surface Hf bonded to 5 O, and to O of the species", "atoms_like_it_with_itself": 2, "bond_lengths_ang": {"O": [2.02, 2.03, 2.11, 2.14, 2.24], "species O": [2.17]}, "height_over_the_clean_face's_outermost_heavy_atom_ang": -0.8, "binding_energy_eV": {"r²SCAN": 22.12, "HSE06": 22.13, "PBEsol": 21.77}, "shifts": [{"from": "the substrate's own line", "eV": {"r²SCAN": 0.0, "HSE06": 0.03, "PBEsol": 0.02}, "initial-state_part_in_r²SCAN_eV": -0.15, "final-state_part_in_r²SCAN_eV": 0.15}], "in_r²SCAN": {"bader_charge_without_and_with_the_hole_e": [2.65, 2.78], "range_of_the_like_atoms'_initial-state_shifts_from_this_one_eV": [0.0, 0.18], "correction_for_the_hole's_images_already_included_eV": 2.84}}, {"line": "O 1s", "atom": "O5", "which_is": "surface O bonded to Hf, and to O of the species", "atoms_like_it_with_itself": 1, "bond_lengths_ang": {"Hf": [2.07], "species O": [1.47]}, "height_over_the_clean_face's_outermost_heavy_atom_ang": 0.3, "doubt": "Its energy was slow to settle, probably as electrons drifted into a level that the hole pulls down. So every functional's value may include some or all of that transfer, and a measured line may be split, or lie higher. ", "binding_energy_eV": {"r²SCAN": 537.31, "HSE06": 537.43, "PBEsol": 537.34}, "shifts": [{"from": "the substrate's own line", "eV": {"r²SCAN": 1.27, "HSE06": 1.38, "PBEsol": 1.16}, "initial-state_part_in_r²SCAN_eV": 1.11, "final-state_part_in_r²SCAN_eV": 0.16}], "in_r²SCAN": {"bader_charge_without_and_with_the_hole_e": [-0.66, -0.39], "correction_for_the_hole's_images_already_included_eV": 3.02}}], "agreement_of_the_functionals": {"shifts_whose_sign_they_agree_on": 7, "shifts_whose_sign_they_disagree_on": 0, "other_shifts_within_0.1_eV_of_zero_in_one_or_more": 1, "their_mean_span": "0.17 eV, or 6% of the shifts' mean size"}, "clean_face's_top_atoms'_binding_energies_in_r²SCAN_eV": ["O bonded to 2 Hf, 0.3 Å deep: 535.15", "Hf bonded to 5 O, 0.9 Å deep: 22.14", "Hf bonded to 6 O, 1.1 Å deep: 21.97", "O bonded to 3 Hf, 1.7 Å deep: 536.33", "O bonded to 4 Hf, 2.0 Å deep: 536.36", "O bonded to 4 Hf, 2.6 Å deep: 536.13"], "structure": {"about": "In Å, with z along the outward normal. The atoms with lines are numbered, and the rest of the species and the slab's nearest atoms follow.", "cell_ang": [[10.179, 0.0, 0.0], [0.0, 10.368, 0.0], [0.0, 0.0, 22.0]], "atoms": ["O1 0.00 0.00 0.00", "O2 -1.86 0.88 1.03", "O3 -0.83 0.08 1.26", "Hf4 1.42 1.33 -0.96", "O5 -2.78 0.15 0.15", "O 0.32 2.81 -0.12", "O 2.70 2.68 -1.75", "Hf -3.82 1.53 -0.98", "Hf -0.52 -1.56 -1.30", "O 3.09 0.16 -0.46", "O 0.87 -0.24 -2.29", "O 0.36 2.30 -2.68", "O -4.39 -0.11 -2.10", "O 0.38 -2.91 -0.14", "O -2.39 2.65 -1.69", "O -2.29 -2.46 -1.65", "O -1.59 -0.42 -2.94", "Hf 1.84 3.46 -3.56", "O -4.95 2.78 -0.04", "O -4.87 -2.58 -0.11", "Hf -0.38 0.84 -3.92", "Hf -0.92 3.96 -1.18", "O 3.54 -0.53 -3.18"]}, "run_times": ["the ground state of a slab in VASP, in PBEsol and then r²SCAN and then HSE06, with its answer to a field (99 atoms): 2,085 s on 16 vCPUs (Intel Xeon).", "a core hole of a slab in VASP, in PBEsol and then r²SCAN and then HSE06, 5 runs (99 atoms): 1,431 to 2,144 s each on 16 vCPUs (AMD EPYC)."]}